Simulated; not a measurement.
{"formula": "BaNb2O6", "space_group": "Pbam", "property": "point defect", "of": {"defect": "La on Ba's site"}, "method": {"name": "HSE06 supercell at one k-point, with the atoms held where r²SCAN left them after a search in PBEsol, and corrected for its size", "program": "VASP 6.6.1, with our DFT code for the band gap and the permittivities, and pydefect 0.10.1 for the correction", "known_error": "Twenty donors' levels were 0.13 eV from measured ones on average, but the eight deeper than 0.1 eV were 0.3 off and the worst 1.2."}, "notes": ["Where La has a partly filled d or f shell, its levels are less sure, since its structures and spins are r²SCAN's, and a hybrid too can misplace such a shell.", "Only the nearest neighbours are listed, so longer bonds may be left out.", "In such a compound of Nb, HSE06's gap may be too wide as well as too narrow, and the levels' depths err with it.", "The remaining notes are on the crystal's structure and ground state.", "A measured crystal that otherwise matches it is reported with a distortion to a lower symmetry, which the calculated one lacks.", "In a wide-gap oxide of Ti, V, Nb, Ta, Mo or W, the gap in r²SCAN is typically 0 to 15% below the measured edge of absorption, by our tests."], "caution": "Some of these results are doubtful; see the notes after them.", "structure": {"cell": {"a": 6.13, "b": 10.47, "c": 3.897}, "sites": [["Ba", "2a", 0, 0, 0], ["Nb", "4h", 0.0447, 0.3483, 0.5], ["O", "4g", 0.0925, 0.3483, 0], ["O", "4h", 0.1136, 0.8048, 0.5], ["O", "4h", 0.1955, 0.5397, 0.5]], "relaxed_in": "r²SCAN", "starting_structure": "a measured one from the Crystallography Open Database"}, "values": {"host_band_gap_eV": 4.08, "stable_charges": [1, 0], "further_charges_may_be_stable": true, "transition_levels": [{"charges": "+1/0", "above_valence_band_eV": null, "below_conduction_band_eV": null}]}, "ground_state": {"method": "r²SCAN", "program": "our DFT code", "energy_above_hull_meV_per_atom": 0, "magnetic_order": "none"}, "notes_on_the_results": {"notes": ["Charges from +1 to −1 were calculated, in a supercell of 72 atoms whose images lie 9.9 Å apart. There, at one mean-value k-point, away from Γ, VASP relaxed nine defect structures with PBEsol, and then, with r²SCAN, the best at each charge that the defect held. A relaxation stops, often at its first step in the second functional, once it is predicted to gain under 4 meV more in the first or 8 meV in the second, and that gain is counted. One that runs out of steps may have up to 50 meV left. The size correction (after Kumagai and Oba) uses a static permittivity of 17 to over 200 by axis.", "VASP then ran HSE06 on three of the defect's structures and on the perfect cell, with the atoms held. Those are the states that were stable in r²SCAN or might become so, and the hybrid hasn't tested any other charge. The valence-band top is the perfect cell's highest level, moved by r²SCAN's step from its k-point to the true top, and the gap of 4.1 eV is HSE06's by our DFT code.", "A carrier is widely spread in the hybrid. In so small a cell its exchange with itself and the size correction then make its level too deep, so that isn't settled.", "As the Fermi level rises through the gap, the defect's charge goes from +1 to 0. (+1/0) isn't settled, and came out 3.67 eV above the valence-band top and 0.41 eV below the conduction-band bottom. No negative state was found to be stable in the gap (but no starting structure put a second electron into the first one's distortion).", "Counting from the valence-band top, the study from r²SCAN's energies, in the same gap, has (+1/0) at 3.75 eV. That study's energy at a charge of 0 isn't plain r²SCAN's, whose self-interaction tends to spread a carrier. The trapped electron's energy is taken from its orbital, as calculated in the same structure without that carrier. Not all of that study's levels are settled.", "At a charge of +1, it has 10 O at 2.55 to 2.92 Å, where Ba had 10 O at 2.73 to 2.96 Å. At a charge of 0, with one unpaired electron and 40% of the atoms' spin on one Nb, it has 8 O at 2.49 to 2.77 Å, where Ba had 10 O at 2.73 to 2.96 Å, and lies 0.6 Å off the site.", "At a charge of 0 a carrier has a wide orbital, which in so small a cell gains up to 0.13 eV too much by exchange with itself, so it may be bound that much less. With self-interaction taken out, the study in r²SCAN traps an electron 0.33 eV from the conduction-band bottom, at a charge of 0. Methods can differ by half an eV or more on such a carrier, even on one structure.", "The remaining notes are on the crystal's structure and ground state.", "The crystal's relaxation began in space group P2_1/c with 18 atoms in the primitive cell, and ended within 0.03 Å of the higher symmetry of space group Pbam."]}, "run_times": {"this_property": ["Our DFT code, r²SCAN single point (18 atoms, 36 k-points): 12 s on 4 vCPUs (AMD EPYC).", "Our DFT code, r²SCAN single point (18 atoms, 150 k-points): 9 s on 16 vCPUs (AMD EPYC).", "Our DFT code, HSE06 single point with band energies (18 atoms, 30 k-points, bands at 3 k-points): 81 s on 16 vCPUs (Intel Xeon).", "Our DFT code, r²SCAN single point with band energies (18 atoms, 84 k-points, bands at 4 k-points): 15 s on 4 vCPUs (AMD EPYC).", "Our DFT code, r²SCAN DFPT Γ-point phonons, permittivity and Born charges with their ground state (18 atoms, 36 k-points, 36-point k-mesh for the density and further k-points of its own for the field's response): 37 s on 16 vCPUs (AMD EPYC).", "Our DFT code, r²SCAN DFPT Γ-point phonons with their ground state (18 atoms, 150 k-points): 2.1 min on 16 vCPUs (Intel Xeon).", "pydefect, finite-size charge corrections, 17 runs: 2 to 5 s each on 4 vCPUs, summing to 52 s.", "Its runs, timed or not, include those on the perfect crystal, and the semilocal search for the defect's structures."]}}